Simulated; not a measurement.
{"formula": "MnCuAu2", "space_group": "Pmmn", "property": "magnetocrystalline anisotropy and orbital moments", "method": {"name": "r²SCAN with spin–orbit coupling, in the projected form, by second variation, summed by tetrahedra", "program": "dft", "known_error": "On 20 ferromagnetic metals in our tests, given their measured structures and orders, it had the measured easy direction for 16 and the anisotropy constant within a factor of two for 10, but another order can reverse its sign. r²SCAN has no unique form for spins that can tilt. On 60 random magnets with small cells, in the DFT code but with smearing, older PAW data and coarser k-meshes, the spin–orbit part in its multicollinear form, which we trust less, differed from the projected form's by a median of 21%, and had the other sign for 6. In the projected form, second variation came within 10% of self-consistent runs for 56 of the 58 of those that had both."}, "notes": ["The anisotropy field is 2K/M, the magnetic hardness is √(K/μ₀M²), and the bound on the energy product is for a coercivity as large as that field.", "With so heavy an element, second variation can be a third off a self-consistent result.", "The anisotropy is for 0 K, and includes the dipolar energy. We haven't tested the orbital moments against measurements.", "The remaining notes are on the crystal's structure and ground state.", "r²SCAN can give a metal moments that are too large, or that the real one lacks, and can choose the wrong order."], "structure": {"origin_choice": 2, "cell": {"a": 4.586, "b": 5.673, "c": 4.748}, "sites": [["Mn", "2a", 0.25, 0.25, 0.1755], ["Cu", "2b", 0.25, 0.75, 0.1807], ["Au", "4e", 0.25, 0.5006, 0.6887]], "relaxed_in": "r²SCAN", "starting_structure": "a calculated one from the Alexandria database"}, "values": {"anisotropy_constant_MJ_per_m3": 0.98, "anisotropy_energy_meV_per_magnetic_atom": 0.38, "easy_axis": "b", "hard_axis": "a", "direction_is_clear_of_the_k_point_error": true, "anisotropy_field_T": 3.0, "magnetic_hardness_parameter": 1.35, "bound_on_the_energy_product_kJ_per_m3": 136, "spin_magnetisation_T": 0.83, "orbital_moments_μB": {"spins along b": {"Mn": -0.009, "Au": 0.023}, "spins along c": {"Mn": 0.003, "Au": 0.023}}}, "ground_state": {"method": "r²SCAN", "program": "dft", "energy_above_hull_meV_per_atom": 28, "magnetic_order": "ferromagnetic"}, "notes_on_the_results": {"notes": ["Spin–orbit coupling is added to the collinear state by second variation. In r²SCAN the spin moments within atomic spheres are Mn 4.17, Au 0.06 μB.", "The easiest direction is b. Spins along c cost 0.380 meV per magnetic atom more, and along a, the hardest, 0.472. The barrier between the first two is K = 0.98 MJ/m³, to within about 0.30 from the k-points and how they are summed.", "In meV per magnetic atom, the energy along c less that along b is made of +0.41 from spin–orbit coupling in second variation with smearing, −0.03 from removing the smearing and +0.01 from the dipolar fields between the atoms (without a sample's shape). Half the change in each element's spin–orbit energy is Mn −0.15, Cu +0.01, Au +0.49. That splits what two elements cause together equally between them, and would add up to the first part if second order were exact.", "Orbital moments are means over a site's atoms, projected on orthogonalised (Löwdin) atomic orbitals, in second variation, and positive where parallel to the atom's spin.", "The dipolar part is summed over the spin density of the run without spin–orbit coupling. It leaves out each atom's field on itself, taking an atom to be all the points that lie nearest to it.", "In its projected form, r²SCAN sees the spin density only along the direction that is being tested, so a tilt of the spins away from that direction has no exchange field.", "The finest k-mesh has 10,800 points. The directions' energies are summed on it by tetrahedra, which have no smearing but converge more slowly with the k-mesh. The density, the spin and orbital moments and the elements' shares have a Gaussian smearing of 0.1 eV. The PAW data and the cutoff, of 528 eV, are the defaults of the DFT code."]}, "run_times": {"this_property": ["r²SCAN single point (8 atoms, 400 k-points, spin-polarised): 17 s on 8 vCPUs (Intel Xeon).", "NumPy and SciPy, dipolar sum over the spin density: 2 s on 8 vCPUs (Intel Xeon).", "r²SCAN single point with force-theorem magnetic anisotropy, continued from the converged state, 2 runs (8 atoms, 400 k-points, spin-polarised): 2.2 min (3,200-point k-mesh for the non-self-consistent bands) and 5.5 min (10,800-point k-mesh for the non-self-consistent bands) on 8 vCPUs (Intel Xeon).", "Together these used 64 vCPU-minutes."]}}